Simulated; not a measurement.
{"formula": "Sr2SnS3F2", "space_group": "Pnma", "property": "relaxed structure and ground state", "method": {"name": "r²SCAN", "program": "dft", "spin_orbit_shift_from": {"band gap": "r²SCAN+SOC", "formation energy": "r²SCAN+SOC"}, "in_general": "The crystal is relaxed with density functional theory in a plane-wave PAW code, using r²SCAN, a meta-GGA functional, with spin. DFT starts from a learned potential's guess (PET-MAD or PET-OMat) where that lies near the starting structure, and from the starting structure too where the guess goes far. A few collinear magnetic orders are tried wherever a moment survives, and the relaxation keeps the starting symmetry unless such an order lowers it. All this is at 0 K, for perfectly ordered crystals, without zero-point energy, spin–orbit coupling, a Hubbard U or long-range dispersion forces."}, "structure": {"cell": {"a": 5.967, "b": 18.898, "c": 5.975}, "sites": [["Sr", "8d", 0.2469, 0.073, -0.0024], ["Sn", "4c", 0.343, 0.25, 0.5727], ["S", "4c", 0.2511, 0.25, -0.0238], ["S", "8d", 0.2571, 0.6326, -0.0137], ["F", "8d", 0.0008, 0.4997, 0.2525]], "relaxed_in": "r²SCAN", "starting_structure": "a measured one from the Crystallography Open Database", "before_relaxation": {"space_group": "Pnma", "cell": {"a": 5.936, "b": 18.842, "c": 5.949}, "sites": [["Sr", "8d", 0.247, 0.0736, 0.002], ["Sn", "4c", 0.335, 0.25, 0.553], ["S", "4c", 0.245, 0.25, 0.001], ["S", "8d", 0.246, 0.6338, 0.006], ["F", "8d", 0.027, 0.503, 0.232]]}}, "values": {"volume_Å3_per_atom": 21.06, "density_g_per_cm3": 4.22, "formation_energy_eV_per_atom": -2.43, "cohesive_energy_eV_per_atom": 4.61, "band_gap_eV": 2.53, "least_direct_gap_eV": 2.53, "formation_energy_with_spin_orbit_eV_per_atom": -2.429, "band_gap_with_spin_orbit_eV": 2.52, "magnetic_order": "none"}, "measured": ["Measured at an unlisted temperature: a = 5.936 Å, b = 18.842 Å and c = 5.949 Å (Inorganic Chemistry 45, 917, 2006; COD 4343867). The relaxed volume is 1.3% larger. In the measured cell, the relaxed fractional coordinates put every atom within 0.21 Å of its measured place."], "notes_on_the_results": {"notes": ["Relaxed Sr₂SnS₃F₂: space group Pnma, 32 atoms in the primitive cell, 21.06 Å³ per atom, 4.22 g/cm³", "Neighbours: Sr has 4 F (3 at 2.52 and 1 at 2.53 Å) and 5 S at 3.13 to 3.35 Å [1 more S at 3.89 Å]. Sn has 4 S (2 at 2.35, 1 at 2.45 and 1 at 2.47 Å) [SnS₄, with angles of 99, 103, 110 and 141°]. S1 has 2 Sn at 2.45 and 2.47 Å (96° apart) and 2 Sr at 3.35 Å. S2 has 1 Sn at 2.35 Å and 4 Sr at 3.13 to 3.26 Å. F has 4 Sr (3 at 2.52 and 1 at 2.53 Å). The shortest Sn–Sn distance is 3.66 Å.", "DFT ends in this structure both from the starting structure and from a learned potential's guess.", "Formation energy: −2.430 eV per atom, from fcc Sr (space group Fm-3m, ferromagnetic in r²SCAN, unlike the real metal; the moments lower it by about 8 meV per atom), grey Sn (space group Fd-3m), orthorhombic S₈ (space group Fddd) and F₂ molecules.", "Magnetism: no moments survive from a start with parallel spins.", "Band gap (r²SCAN): 2.53 eV, direct, at Γ.", "Band gap in r²SCAN, with spin–orbit coupling: 2.52 eV, against 2.53 eV without it. With it the gap is direct, or nearly so.", "In r²SCAN the coupling raises the formation energy by 0.001 eV per atom, to −2.429."]}, "run_times": {"this_calculation": ["The learned potential PET-MAD, first guess at the structure, which DFT may not use (32 atoms): 13 s on 4 vCPUs (Intel Xeon).", "r²SCAN single point, 3 runs (32 atoms): from 11 s (12 k-points) to 34 s (16 k-points, spin-polarised) on 4 vCPUs (AMD EPYC), summing to 67 s.", "r²SCAN single point (32 atoms, 80 k-points): 18 s on 16 vCPUs (AMD EPYC).", "r²SCAN relaxation, 2 runs (32 atoms, 5 steps): 10 s (12 k-points) and 13 s (16 k-points) on 16 vCPUs (AMD EPYC).", "r²SCAN single point with band energies (32 atoms, 16 k-points, bands at 48 k-points): 21 s on 16 vCPUs (AMD EPYC).", "r²SCAN single point with band energies (32 atoms, 16 k-points, bands at 4 k-points): 15 s on 4 vCPUs (AMD EPYC).", "r²SCAN+SOC single point with band energies (32 atoms, 12 k-points, bands at 12 k-points): 24 s on 16 vCPUs (AMD EPYC).", "Together these used 29 vCPU-minutes."]}}